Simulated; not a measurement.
{"formula": "BaAg5Al2", "space_group": "Immm", "property": "Bader charges", "method": {"name": "r²SCAN, with Bader's analysis of the density", "program": "our DFT code", "known_error": "In our tests on over 100 crystals, our DFT code's and VASP's mean charges of an element differed by 0.01 e in the median, and by about 0.3 e at most, in perchlorates, where our DFT code's match a calculation with all the electrons."}, "notes": ["Sites are numbered by element in the order of the structure's list, and are given only where an element's atoms differ by 0.05 e or more.", "A Bader charge is not an oxidation state: in a salt it's usually smaller, and in an alloy it also counts how the atoms share the space.", "Our own script averages the atoms' charges, and gives any maximum of the density on a bond between two like atoms of a non-metal or metalloid to those atoms.", "Electrons between the atoms, as in an electride, count as an atom's unless the density has a maximum there."], "structure": {"cell": {"a": 4.312, "b": 7.48, "c": 10.742}, "sites": [["Ba", "2a", 0, 0, 0], ["Ag", "2d", 0.5, 0, 0.5], ["Ag", "8l", 0, 0.1862, 0.3495], ["Al", "4j", 0.5, 0, 0.258]], "relaxed_in": "r²SCAN", "starting_structure": "a calculated one from the Alexandria database"}, "values": {"mean_charges_e": {"Ba": 1.26, "Ag": -0.66, "Al": 1.02}, "charges_of_unlike_sites_e": {"Ag1": -0.59, "Ag2": -0.68}, "mean_basin_volumes_Å3": {"Ba": 27.2, "Ag": 24.0, "Al": 13.1}}, "ground_state": {"method": "r²SCAN", "program": "our DFT code", "energy_above_hull_meV_per_atom": 111, "magnetic_order": "none"}, "run_times": {"this_property": ["Our DFT code, r²SCAN single point with Bader charges (8 atoms, 540 k-points): 21 s on 4 vCPUs (AMD EPYC)."]}}